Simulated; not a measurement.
{"formula": "Zr2Ni3Zn", "space_group": "P6_3/mmc", "property": "relaxed structure and formation energy", "method": {"name": "r²SCAN", "program": "dft", "known_error": "On alloys and other crystals with few anions or none in our tests, it missed measured formation enthalpies by 0.05 eV per atom and volumes by 1.5% on average. Its competing phases and elements may have used any of our builds. Put on one zero, their energies agreed within 0.13 meV per atom in nine of ten, but about one magnetic run in fifty ended in another state."}, "notes": ["A learned potential took the relaxation's first steps, and DFT finished it. No distortion of lower symmetry was looked for, except any that an order of spins or orbitals brings, so the crystal may be unstable against one.", "The hull is built from a list of measured and predicted phases of these elements, in the same method. Most of those were relaxed by a learned potential and then loosely by DFT, which in a few left the potential's cell as it was.", "In our tests the cohesive energies of 22 transition metals missed by 0.4 eV per atom on average, and a compound carries its elements' errors in proportion.", "The states at the Fermi level are averaged over about 0.1 eV.", "The formation energy is relative to ω-Zr (lower in r²SCAN than its usual form), ferromagnetic fcc Ni and hcp Zn.", "Our list of phases has no other structure of this formula, so none was compared."], "structure": {"cell": {"a": 5.001, "c": 7.916}, "sites": [["Zr", "4f", "1/3", "2/3", 0.0588], ["Ni", "6h", 0.83, 0.66, 0.25], ["Zn", "2a", 0, 0, 0]], "relaxed_in": "r²SCAN", "before_relaxation": {"source": "a calculated one from the Alexandria database", "space_group": "P6_3/mmc", "cell": {"a": 5.052, "c": 7.992}, "sites": [["Zr", "4f", "1/3", "2/3", 0.0568], ["Ni", "6h", 0.8295, 0.659, 0.25], ["Zn", "2a", 0, 0, 0]]}}, "values": {"formation_energy_eV_per_atom": -0.384, "energy_above_hull_meV_per_atom": 63, "cohesive_energy_eV_per_atom": 4.85, "band_gap_eV": 0.0, "states_at_fermi_level_per_eV_per_atom": 1.09, "unenhanced_sommerfeld_coefficient_mJ_per_K2_per_mol_of_atoms": 2.57, "density_g_per_cm3": 8.21, "volume_Å3_per_atom": 14.29, "magnetic_order": "none", "dimensions_of_bonding": 3, "is_polar": false, "nearest_neighbours_Å": {"Ni–Ni": 2.45, "Ni–Zn": 2.47, "Zr–Ni": 2.83}, "neighbours": {"Zr": "9 Ni (3 at 2.83 and 6 at 2.92 Å), 3 Zn at 2.92 Å and 4 Zr at 3.03 Å", "Ni": "4 Ni (2 at 2.45 and 2 at 2.55 Å), 2 Zn at 2.47 Å and 6 Zr (2 at 2.83 and 4 at 2.92 Å) [icosahedron]", "Zn": "6 Ni at 2.47 Å and 6 Zr at 2.92 Å [icosahedron]"}, "shortest_distances_of_other_pairs_Å": {"Zn–Zn": 3.96}, "lowest_mixture_of_other_formulas": [{"formula": "ZrNiZn", "space_group": "P-62m", "share_of_atoms": 0.5, "formation_energy_eV_per_atom": -0.448, "structure_is_from": "OQMD"}, {"formula": "ZrNi3", "space_group": "P6_3/mmc", "share_of_atoms": 0.333, "formation_energy_eV_per_atom": -0.441, "structure_is_from": "the Materials Project"}, {"formula": "ZrNi", "space_group": "P2_1/m", "share_of_atoms": 0.167, "formation_energy_eV_per_atom": -0.456, "structure_is_by_analogy": true}], "energy_above_that_mixture_meV_per_atom": 63}, "notes_on_the_results": {"notes": ["No lower state came from starting with parallel or opposed spins. The first, coarse run had moments, which died in the relaxation."]}, "run_times": {"relaxation_and_ground_state": ["The learned potential PET-OMat, first guess at the structure, which DFT may not use (12 atoms): 11 s on 4 vCPUs (AMD EPYC).", "r²SCAN single point, 13 runs (12 atoms): from 8 s (245 k-points, light settings) to 37 s (245 k-points, spin-polarised, light settings) on 4 vCPUs (AMD EPYC), summing to 3.9 min.", "r²SCAN single point, 4 runs (spin-polarised, light settings): from 15 s (12 atoms, 245 k-points) to 26 s (24 atoms, 120 k-points) on 16 vCPUs (AMD EPYC), summing to 81 s.", "r²SCAN relaxation, 2 runs (12 atoms, 320 k-points, spin-polarised, 6 steps): 19 to 21 s each on 16 vCPUs.", "r²SCAN single point with band energies (12 atoms, 320 k-points, bands at 129 k-points): 9 s on 16 vCPUs (AMD EPYC).", "Together these used 51 vCPU-minutes."]}}